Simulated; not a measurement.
{"formula": "Nb3V3Sb2", "space_group": "Pmm2", "property": "plasma frequency and Fermi velocity", "method": {"name": "r²SCAN", "program": "The DFT code and BoltzTraP2 26.3.1", "known_error": "In our tests on 28 metals, its plasma frequencies missed the measured ones by 13% in the median and were mostly too high, most of all in the magnets Fe and FeSn, at 1.7 and 2.6 times the measured."}, "notes": ["BoltzTraP2 interpolated the bands from 4745 irreducible k-points. The sums over the Fermi surface are at 300 K, without spin–orbit coupling. The plasma frequency is Drude's, unscreened. All electrons are taken to have one mean free path λ, which isn't calculated. Correlations that make electrons heavier are left out."], "values": {"plasma_frequency_eV": 2.08, "rms_fermi_velocity_1e5_m_per_s": 2.77, "resistivity_times_mean_free_path_1e-16_ohm_m2": 33.9, "lowest_plasma_frequency_eV": 2.01, "highest_plasma_frequency_eV": 2.21, "resistivity_times_mean_free_path_along_best_axis_1e-16_ohm_m2": 32.1, "resistivity_times_mean_free_path_along_worst_axis_1e-16_ohm_m2": 35.1}, "structure": {"cell": {"a": 5.09, "b": 5.163, "c": 5.097}, "sites": [["Nb", "1a", 0, 0, 0], ["Nb", "2h", 0.5, 0.2504, 0.2468], ["V", "1a", 0, 0, 0.4985], ["V", "2f", 0.2536, 0.5, 0.7567], ["Sb", "1b", 0, 0.5, 0.2635], ["Sb", "1c", 0.5, 0, 0.7424]], "relaxed_in": "r²SCAN", "starting_structure": "a calculated one from the Open Quantum Materials Database"}, "ground_state": {"method": "r²SCAN", "program": "dft", "energy_above_hull_meV_per_atom": 68, "magnetic_order": "none"}, "notes_on_the_results": {"notes": ["The plasma frequency is 2.21 eV along b, 2.02 along c and 2.01 along a, with a root mean square of 2.08. On their own k-mesh, these sums have 0.36 states per eV and atom at the Fermi level.", "The resistivity times λ is 32.1 × 10⁻¹⁶ Ω m² along b, 34.5 along a and 35.1 along c, with a harmonic mean of 33.9."]}, "run_times": {"this_property": ["r²SCAN single point with band energies (8 atoms, 320 k-points, bands at 112 k-points): 35 s on 4 vCPUs (Intel Xeon).", "r²SCAN single point with band energies, 10 runs (8 atoms, 320 k-points): from 12 s (bands at 250 k-points) to 56 s (bands at 1,581 k-points) on 16 vCPUs, summing to 4.7 min.", "BoltzTraP2, band interpolation and Boltzmann transport, 4 runs (8 atoms, 10 bands): from 2 s (112 irreducible k-points) to 15 s (1,729 irreducible k-points) on 4 vCPUs (AMD EPYC), summing to 24 s.", "BoltzTraP2, band interpolation and Boltzmann transport (8 atoms, 10 bands, 4,745 irreducible k-points): 72 s on 32 vCPUs (Intel Xeon).", "Together these used 2.0 vCPU-hours."]}}